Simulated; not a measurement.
{"formula": "Tl2AcNp3O12", "space_group": "C2/m", "property": "magnetic ordering temperature, exchange couplings and magnons", "method": {"name": "r²SCAN+U (U = 1 eV on Np) fit to collinear orders' energies, with a classical Monte Carlo", "program": "The DFT code and UppASD 6.0.2", "known_error": "Our tests had too few crystals with such spins to give its error."}, "notes": ["These values belong to the calculated collinear order, which may well not be the real one, and another order would have others.", "The couplings are from the energies of collinear orders, with the relaxed crystal held. 20 runs were made, in cells of up to 36 atoms. The k-meshes have 18 to 36 points.", "The Curie–Weiss temperature is much rougher than an ordering temperature, and can have the wrong sign where couplings compete.", "With the same couplings, quantum spins S would have mean-field and Curie–Weiss temperatures (S + 1)/S times as large as these classical ones.", "With a U the couplings and magnons may still be too strong. Classical spins order too low, which can hide that in the temperature.", "An element's sites are numbered as they come in the structure.", "The remaining notes are on the crystal's structure and ground state.", "The ground state's moments on neptunium are the spins alone, without the orbital moments that spin–orbit coupling brings. The real moments on neptunium, and their order, may be quite different, or they may vanish.", "With spin–orbit coupling a gap in r²SCAN+U is usually too narrow, so it needn't be nearer the real one than the gap without.", "r²SCAN+U can choose the wrong magnetic order, or give one to a crystal that really has none.", "With a U, an order of the f orbitals can distort a crystal far more than it really does."], "caution": "Some of these results are doubtful; see the notes after them.", "values": {"neel_temperature_K": null}, "structure": {"cell": {"a": 11.881, "b": 8.145, "c": 7.225, "beta": 115.99}, "sites": [["Tl", "4i", 0.3938, 0, 0.6293], ["Ac", "2a", 0, 0, 0], ["Np", "2c", 0, 0, 0.5], ["Np", "4e", 0.25, 0.25, 0], ["O", "4i", 0.1385, 0, 0.4452], ["O", "4i", 0.2503, 0, 0.0935], ["O", "8j", 0.0733, 0.1714, 0.7404], ["O", "8j", 0.1473, 0.2866, 0.131]], "relaxed_in": "r²SCAN+U (U = 1 eV on Np)", "starting_structure": "a calculated one from the Alexandria database"}, "ground_state": {"method": "r²SCAN+U", "program": "dft", "energy_above_hull_meV_per_atom": 52, "magnetic_order": "antiferromagnetic"}, "notes_on_the_results": {"notes": ["Because of the f moments of Np, none of the figures below is given as a value.", "They are fitted to E = −Σ J e·e over pairs of unit vectors, so a positive J favours parallel spins. There are 9 couplings, out to 8.2 Å, which take in those of longer bonds. Of the couplings, 4 are too small to tell from none, and taken as none. The fit misses the energies by 0.01 meV per spin, where those energies span 5.1 meV per spin. The spins are Np2 1.0 μB, by the orders' net moments. Spin–orbit coupling is left out, and the functional describes the f moments of Np badly, so what follows may be far from the truth.", "The chief couplings in meV, each with the first atom's number of such neighbours and how their spins lie: Np2–Np2 −2.44 (2 at 4.07 Å, opposed), −0.01 (2 at 5.94 Å, opposed), −0.02 (2 at 7.06 Å, opposed), +0.10 (2 at 8.15 Å, parallel), +0.08 (2 at 8.15 Å, parallel).", "All of one atom's couplings add up to: Np2 +5.31 meV. In such a sum each counts as positive where it favours this order. In the model, parallel spins lie 4.9 meV per spin above this order, with the structure held.", "In the model this order is stable against every small turn, so no spiral, canting or other order lies lower.", "In a classical Monte Carlo (UppASD) it orders at 5.7 K, against 21 K in mean field. In one direction its order has next to no stiffness, since its layers or chains are hardly coupled or since couplings cancel, and a lone layer or chain of such spins never quite orders. So the Monte Carlo's figure is only an estimate: the temperature at which the order spreads across the finite sample that was simulated, or across one of its layers. Whether and where the real crystal orders would depend on its anisotropy and on quantum fluctuations, which are left out. The Curie–Weiss temperature is −18 K for these classical spins.", "Magnons, by UppASD's linear spin-wave theory without anisotropy: their band is 11 meV wide, and long waves travel at 6.6 km/s in the fastest direction and 0.54 in the slowest.", "The remaining notes are on the crystal's structure and ground state.", "The crystal's relaxation began in space group R-3m with 18 atoms in the primitive cell, and didn't keep that symmetry."]}, "run_times": {"this_property": ["r²SCAN+U single point, 19 runs (spin-polarised): from 34 s (18 atoms, 36 k-points) to 2.3 min (36 atoms, 24 k-points) on 16 vCPUs (Intel Xeon), summing to 26 min.", "r²SCAN+U single point (18 atoms, 36 k-points, spin-polarised): 1.7 min on 4 vCPUs (Intel Xeon).", "UppASD, classical Heisenberg Monte Carlo temperature scan with the model's ground state and spin waves (2 spins and 10 couplings per cell, supercells of some thousands of spins): 23 s on 16 vCPUs (AMD EPYC).", "Together these used 7.2 vCPU-hours."]}}